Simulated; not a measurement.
{"formula": "Y12Cu5Bi", "space_group": "Immm", "property": "Bader charges", "method": {"name": "r²SCAN, with Bader's analysis of the density", "program": "our DFT code", "known_error": "In our tests on over 100 crystals, our DFT code's and VASP's mean charges of an element differed by 0.01 e in the median, and by about 0.3 e at most, in perchlorates, where our DFT code's match a calculation with all the electrons."}, "notes": ["Sites are numbered by element in the order of the structure's list, and are given only where an element's atoms differ by 0.05 e or more.", "A Bader charge is not an oxidation state: in a salt it's usually smaller, and in an alloy it also counts how the atoms share the space.", "Our own script averages the atoms' charges, and gives any maximum of the density on a bond between two like atoms of a non-metal or metalloid to those atoms.", "Electrons between the atoms, as in an electride, count as an atom's unless the density has a maximum there.", "The values leave out spin–orbit coupling."], "caution": "The crystal's structure or ground state is in some doubt; see the notes after the results.", "structure": {"cell": {"a": 9.478, "b": 9.717, "c": 10.274}, "sites": [["Y", "8l", 0, 0.1944, 0.2153], ["Y", "8m", 0.3072, 0, 0.3178], ["Y", "8n", 0.286, 0.1788, 0], ["Cu", "2a", 0, 0, 0], ["Cu", "4g", 0, 0.3636, 0], ["Cu", "4j", 0.5, 0, 0.1192], ["Bi", "2c", 0.5, 0.5, 0]], "relaxed_in": "r²SCAN", "starting_structure": "a calculated one from the Alexandria database"}, "values": {"mean_charges_e": {"Y": 1.07, "Cu": -2.14, "Bi": -2.09}, "charges_of_unlike_sites_e": {"Y1": 0.77, "Y2": 1.18, "Y3": 1.25, "Cu1": -2.34, "Cu2": -2.09, "Cu3": -2.09}, "mean_basin_volumes_Å3": {"Y": 22.7, "Cu": 30.2, "Bi": 49.1}}, "ground_state": {"method": "r²SCAN", "program": "our DFT code", "energy_above_hull_meV_per_atom": 21, "magnetic_order": "ferromagnetic", "kind_of_order_is_decided_in_this_method": false}, "notes_on_the_results": {"notes": ["The remaining notes are on the crystal's structure and ground state.", "DFT often gives a metal weak moments that the real one lacks, so this one's may not be real."]}, "run_times": {"this_property": ["Our DFT code, r²SCAN single point with Bader charges (18 atoms, 192 k-points, spin-polarised): 2.2 min on 16 vCPUs (AMD EPYC)."]}}